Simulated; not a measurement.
{"series": "Guests put into the same voids of amorphous W₂N, in which only the guest changes", "guest": "Ir", "host": "amorphous W₂N", "what": "One extra Ir atom, put in turn into each cell's roomiest void and the roomiest that lies 4.5 Å or more from that, and the lowest way that was found out of the place in which it comes to rest. That can be the site of a host atom, which it has pushed away. These are single hops, often uphill or with neighbours moving too, and not a path across the film.", "method": "Plane-wave PAW DFT in our DFT code, in neutral cells at the host's own lattice, with a Gaussian smearing of 0.1 eV and no vibrational terms. r²SCAN relaxed the atoms to about 0.025 eV/Å, and ran climbing-image elastic bands to 0.06, at the one k-point (¼, ¼, ¼) and without the program's default test that a top has only one unstable direction. Its energies are single points with a search for lower electronic states, on a shifted 2×2×2 mesh, with a smooth cutoff centred on 570 eV, and are extrapolated to no smearing. PBEsol and RPBE have the same structures, scaled to the host's volume in that functional, with no relaxation or search of their own, so a very low barrier can come out negative. They start from r²SCAN's state, or for a foreign guest from V to Ni afresh, with a moment on it.", "search": "The learned potential PET-MAD-S 1.6 let the guest fall, up to six times, to any lower state that it found within 2 Å or behind a barrier under 0.3 eV. It then pulled it in up to 16 directions until it rested in a well 2 Å or more away, and relaxed up to six of those paths. r²SCAN ran up to four of the lowest. From r²SCAN's start, another learned potential then made bands to up to 32 points around the guest, and r²SCAN ran up to three of the lowest. Where r²SCAN met a lower start, both searches proposed again from there, for up to six rounds in all. r²SCAN's lowest band from the last start that moves the guest 1.8 Å or more is given, with any that ends in a well preferred. In 3 of the voids a like guest's result pointed to a much lower path or site, so its path, or its whole structure with this guest in its place, was tried too, with more rounds from any lower start. ", "definitions": "The solution energy is the cell's with the guest, less the host's and that of an atom of the guest's element. Where the host relaxed to a lower state once the guest was taken out, that state is the reference (host_settled_by_eV). The barrier is the path's top over its start, and the top over the element is the sum of those two. Any settling of the glass along the path counts in its top and end. Where the guest's resting place includes the chief moves of a still lower state, which the same cell reached once a guest was taken out in another run, that one is the reference (host_settled_in_another_run_by_eV). An element's reference is its crystal, relaxed in each functional: face-centred cubic Ir. A rate is (kT/h) exp(−barrier/kT), with that prefactor assumed, for a guest that is already at the start. It ignores the hop back, and so is no rate of diffusion. Neighbours lie within 0.45 Å of the sum of the two covalent radii. Charges and volumes are Bader's, and are null where the program warned of unstable basins at or beside the guest, and for Be, whose charges proved erratic. Moments are Hirshfeld's, and in a host that is otherwise no magnet a small one on the cell alone may be an artefact. atoms_near lists those within 3.6 Å of the guest, by their x, y and z from it in Å. band is at the one k-point, and gives each image's distance of the guest from its start in Å, and its energy in eV. Of the other bands, an unfinished one was usually stopped as too high, so its top is no saddle, and one to no well ends under 0.05 eV below its top. band's_warnings are the program's own codes. estimated_change_at_a_relaxed_volume_eV comes from the pressures and the bulk modulus, and isn't included in any value.", "lab_check": "This missed its check. It rests on three loose measurements of Cu's activation energy, with a mark of 25% on average. The last probably includes the energy of solution, and our mean top over the element is 58% under it. We found no value that we could use for amorphous Ta–N, Ta–Si–N, Ti–Si–N, W–N or a carbide. In 32 scored cases in metallic glasses the same barrier was on average 53% off, and too low in all. So these single hops' barriers and rates shouldn't be taken for those of long-range diffusion. No solution energy was checked.", "known_errors": "Sites differ, so in nitrides and carbides a case's mean solution energy has a standard error of about 0.24 eV (34% of its typical size), and its mean barrier one of 0.23 eV (18%). In other hosts those are 0.16 eV (26%) and 0.18 eV (16%). A missed path leaves a barrier too high, and a missed site leaves a solution energy too high and usually its barrier too low. A settling of the glass that no run exposed counts as binding, and leaves a solution energy too low. The later rounds of the search lowered the first round's top by over 0.1 eV in 161 of 791 voids. In 5% of hops the motion across the top is chiefly the host's, so the barrier of the guest's own step may differ. In 15 cases, a search twice as hard from another seed moved 90 solution energies by a mean of 0.24 eV (31% of their mean size): 22 down and 14 up by over 0.1 eV, and at worst by 2.0. It moved 88 barriers by a mean of 0.29 eV (22% of their mean size): 22 down and 24 up by over 0.1 eV, and at worst by 2.5. It moved those 15 cases' mean barriers by a mean of 0.16 eV (12% of their mean size). Going from the one k-point to the mesh moved 1309 barriers of voids and vacancies by a mean of 0.05 eV (5% of their mean size), and a 3×3×3 mesh then moved 16 voids' barriers by a mean of 0.02 eV (1% of their mean size). VASP's r²SCAN, on the same structures, differed from 23 barriers by a mean of 0.005 eV (0.5% of their mean size). The test of a top's order left 13 voids' barriers unchanged, 12 of them in metallic glasses. Three more, in trial cells of nitrides, gave no comparison, as the repeat found a lower start. No larger cell was tried.", "the_host": {"cells": "3 periodic cells with no surface, chosen from four or five for a low energy and no strong Bragg peak, though so small a cell can be partly ordered or demixed. Learned potentials quenched them from the melt (PET-MAD-S 1.6 at about 300 K/ps), with springs to keep hot anions from pairing. The learned PET-MAD-S 1.6 annealed each briefly and kept whichever of 520 or more local disturbances, swaps of unlike atoms among them, lowered it, and r²SCAN relaxed it to about zero stress. Such a glass can still settle further, and a deposited film can be more porous, less pure or crystalline.", "atoms_in_a_cell": {"N": 36, "W": 72}, "in_r²SCAN_without_spin": {"density_g_cm3": 16.05, "one_cell's_rough_bulk_modulus_GPa": 280, "states_at_the_Fermi_level_per_eV_and_atom": 0.44, "mean_Bader_charges_e": {"N": -1.51, "W": 0.76}}}, "over_the_voids": {"solution_energy_eV": {"count": 6, "mean": {"PBEsol": -0.3, "RPBE": -0.02}, "r²SCAN's_range": [1.37], "r²SCAN's_standard_error": 0.39, "methods'_agreement_beyond_0.05_eV": {"on_each_member's_sign": {"agree": 6, "disagree": 0}, "on_each_pair's_order": {"agree": 15, "disagree": 0}}}, "barrier_eV": {"count": 6, "mean": {"r²SCAN": 1.8, "PBEsol": 1.69, "RPBE": 1.66}, "r²SCAN's_range": [1.05, 3.16], "r²SCAN's_standard_error": 0.31, "methods'_agreement_beyond_0.05_eV": {"on_each_member's_sign": {"agree": 6, "disagree": 0}, "on_each_pair's_order": {"agree": 14, "disagree": 0, "too_close_to_tell": 1}}}, "top_over_the_element_eV": {"count": 6, "mean": {"PBEsol": 1.39, "RPBE": 1.63}, "r²SCAN's_range": [2.42], "r²SCAN's_standard_error": 0.28, "methods'_agreement_beyond_0.05_eV": {"on_each_member's_sign": {"agree": 6, "disagree": 0}, "on_each_pair's_order": {"agree": 14, "disagree": 1}}}}, "voids": [{"cell": 1, "solution_energy_eV": {"r²SCAN": 0.49, "PBEsol": 0.34, "RPBE": 0.68}, "barrier_eV": {"r²SCAN": 1.5, "PBEsol": 1.25, "RPBE": 1.36}, "top_over_the_element_eV": {"r²SCAN": 1.99, "PBEsol": 1.58, "RPBE": 2.05}, "end_over_start_eV": {"r²SCAN": 0.16, "PBEsol": -0.01, "RPBE": 0.05}, "log10_of_the_hop's_rate_per_s": {"100 °C": {"r²SCAN": -7.4, "PBEsol": -3.9, "RPBE": -5.5, "spread": 3.5}, "400 °C": {"r²SCAN": 1.9, "PBEsol": 3.8, "RPBE": 2.9, "spread": 1.9}}, "in_r²SCAN": {"start's_distance_from_the_void_Å": 0.2, "at_the_start": {"neighbours": {"N": {"count": 2, "shortest_Å": 2.1, "mean_Å": 2.27}, "W": {"count": 8, "shortest_Å": 2.66, "mean_Å": 2.87}}, "charge_e": -0.42, "volume_Å³": 18.4, "moment_μB": 0.0, "atoms_near": "N 1.02 1.82 -0.26; N 1.22 -0.50 -2.05; W 0.43 -2.10 1.57; W -1.84 -0.61 1.85; W -2.43 1.16 0.04; W -0.40 2.49 0.99; W -2.04 -1.67 -0.74; N -1.59 1.51 -1.78; N 1.93 -2.07 0.27; W -0.28 0.46 -2.85; N -0.04 -0.52 2.90; N -0.56 -2.84 -1.37; W 2.75 -1.18 -1.18; W 2.22 1.61 -1.93; N -2.01 -0.91 -2.65"}, "host_atoms_displaced_over_1_Å_at_the_start": {}, "rise_in_the_cell's_pressure_on_insertion_GPa": 0.88, "estimated_change_at_a_relaxed_volume_eV": {"solution_energy": -0.01, "barrier": 0.0}, "at_the_top": {"neighbours": {"N": {"count": 2, "shortest_Å": 1.99, "mean_Å": 2.04}, "W": {"count": 9, "shortest_Å": 2.64, "mean_Å": 3.08}}, "charge_e": -0.08, "volume_Å³": 19.1, "moment_μB": 0.0}, "moving_most_across_the_top": "the guest", "at_the_end": {"neighbours": {"N": {"count": 3, "shortest_Å": 2.19, "mean_Å": 2.24}, "W": {"count": 9, "shortest_Å": 2.57, "mean_Å": 2.86}}, "charge_e": -0.37, "volume_Å³": 17.1, "moment_μB": 0.0}, "jump_Å": 2.29, "neighbours_left_behind": 5, "other_atoms_that_moved_over_1_Å": [], "band": [[0.0, 0.0], [0.0, 0.08], [0.2, 0.42], [0.6, 1.21], [1.0, 1.53], [1.4, 1.31], [1.7, 0.97], [2.1, 0.42], [2.3, 0.25]], "other_bands'_tops_eV": ["1.53", "2.22 (unfinished)", "2.33 (unfinished)", "3.19 (unfinished)"], "moved_with_spin": false, "rise_in_the_cell's_pressure_from_start_to_top_GPa": -0.14}}, {"cell": 1, "doubts": ["Some of these results are doubtful; see the notes after them."], "solution_energy_eV": {"r²SCAN": -0.39, "PBEsol": -0.41, "RPBE": -0.16}, "barrier_eV": {"r²SCAN": 1.33, "PBEsol": 1.22, "RPBE": 1.12}, "top_over_the_element_eV": {"r²SCAN": 0.94, "PBEsol": 0.82, "RPBE": 0.95}, "end_over_start_eV": {"r²SCAN": 0.81, "PBEsol": 0.63, "RPBE": 0.72}, "log10_of_the_hop's_rate_per_s": {"100 °C": {"r²SCAN": -5.1, "PBEsol": -3.6, "RPBE": -2.2, "spread": 2.9}, "400 °C": {"r²SCAN": 3.2, "PBEsol": 4.0, "RPBE": 4.8, "spread": 1.6}}, "host_settled_by_eV": {"r²SCAN": 1.47}, "in_r²SCAN": {"start's_distance_from_the_void_Å": 0.7, "at_the_start": {"neighbours": {"N": {"count": 1, "shortest_Å": 2.21, "mean_Å": 2.21}, "W": {"count": 8, "shortest_Å": 2.54, "mean_Å": 2.82}}, "charge_e": -0.86, "volume_Å³": 20.3, "moment_μB": 0.0, "atoms_near": "N -1.28 0.73 1.64; W 1.36 1.39 -1.63; W 1.10 -1.60 -1.69; W 0.43 0.95 2.53; N -2.25 -1.62 0.16; W -1.06 2.58 0.46; W -2.79 0.39 0.34; W 1.47 -2.02 1.37; W -1.86 -1.50 -1.78; N 0.59 -3.00 -0.36; N 0.79 2.97 -0.41; N 2.67 -0.12 -1.71; W 3.19 0.46 0.26; N 1.25 -0.86 2.98; N 2.51 1.37 2.05"}, "host_atoms_displaced_over_1_Å_at_the_start": {"N": 2, "W": 2}, "rise_in_the_cell's_pressure_on_insertion_GPa": 1.1, "estimated_change_at_a_relaxed_volume_eV": {"solution_energy": -0.04, "barrier": -0.04}, "at_the_top": {"neighbours": {"W": {"count": 7, "shortest_Å": 2.43, "mean_Å": 2.72}}, "charge_e": -0.91, "volume_Å³": 20.5, "moment_μB": 0.0, "atoms_near": "W 2.12 1.16 -0.21; W 1.70 -2.05 -0.35; W -1.27 -2.32 -0.58; W 0.31 -0.78 -2.58; W -2.15 -0.35 1.64; W -0.38 1.85 1.98; N -1.62 -0.88 -2.06; N -0.98 2.50 -0.87; N 1.00 2.68 0.84; N -0.67 -0.08 2.98; W -2.48 1.82 0.08; N -1.58 -2.30 1.38; N 0.25 -2.86 -1.64; N 3.25 -0.58 -0.37; N 0.17 1.17 -3.17; N 1.88 2.40 -1.66; W -3.36 -0.52 -1.13"}, "moving_most_across_the_top": "the guest", "at_the_end": {"neighbours": {"N": {"count": 2, "shortest_Å": 2.18, "mean_Å": 2.23}, "W": {"count": 9, "shortest_Å": 2.5, "mean_Å": 2.87}}, "charge_e": -0.62, "volume_Å³": 18.4, "moment_μB": 0.0}, "jump_Å": 2.07, "neighbours_left_behind": 4, "other_atoms_that_moved_over_1_Å": [], "band": [[0.0, 0.0], [0.0, 0.18], [0.4, 0.87], [1.0, 1.41], [1.6], [1.9, 1.18], [2.1, 1.02]], "other_bands'_tops_eV": ["1.52", "1.57", "3.84 (unfinished)", "3.96 (unfinished)"], "moved_with_spin": false, "rise_in_the_cell's_pressure_from_start_to_top_GPa": 0.67}, "notes_on_the_results": {"doubts": ["The host settled by 1.5 eV around this guest, so its cell is no longer quite the one that other guests met."]}}, {"cell": 2, "doubts": ["Some of these results are doubtful; see the notes after them."], "solution_energy_eV": {"PBEsol": -0.98, "RPBE": -0.78}, "barrier_eV": {"r²SCAN": 1.56, "PBEsol": 1.38, "RPBE": 1.57}, "top_over_the_element_eV": {"PBEsol": 0.4, "RPBE": 0.79}, "end_over_start_eV": {"r²SCAN": 1.53, "PBEsol": 1.45, "RPBE": 1.59}, "log10_of_the_hop's_rate_per_s": {"100 °C": {"r²SCAN": -8.2, "PBEsol": -5.8, "RPBE": -8.3, "spread": 2.5}, "400 °C": {"r²SCAN": 1.5, "PBEsol": 2.8, "RPBE": 1.4, "spread": 1.4}}, "host_settled_in_another_run_by_eV": {"r²SCAN": 0.26}, "in_r²SCAN": {"start's_distance_from_the_void_Å": 1.4, "at_the_start": {"neighbours": {"W": {"count": 8, "shortest_Å": 2.57, "mean_Å": 2.69}}, "charge_e": -1.16, "volume_Å³": 19.3, "moment_μB": 0.0, "atoms_near": "W -1.41 -2.15 0.08; W -2.55 0.44 -0.18; W 1.88 1.32 1.29; W 2.08 0.54 -1.57; W -0.90 2.30 1.05; W -0.31 -1.23 -2.39; W -0.20 0.04 2.73; N 2.88 -0.19 0.07; W -0.09 2.17 -1.91; N -2.08 0.78 1.88; N 0.59 2.87 -0.10; N 0.34 -2.78 -1.16; N -1.07 0.57 -2.99; N 1.85 -0.19 2.74; N -0.30 -3.05 1.48; N 0.42 2.07 2.67"}, "host_atoms_displaced_over_1_Å_at_the_start": {"N": 5}, "rise_in_the_cell's_pressure_on_insertion_GPa": 1.84, "estimated_change_at_a_relaxed_volume_eV": {"solution_energy": -0.08, "barrier": 0.03}, "at_the_top": {"neighbours": {"N": {"count": 2, "shortest_Å": 2.04, "mean_Å": 2.28}, "W": {"count": 8, "shortest_Å": 2.58, "mean_Å": 2.84}}, "charge_e": -0.61, "volume_Å³": 18.7, "moment_μB": 0.0, "atoms_near": "N 1.18 1.64 0.25; N -1.33 -1.55 -1.47; W 2.03 -1.02 -1.23; W 0.72 1.87 -1.75; W 0.23 -1.26 2.35; W -1.39 0.32 -2.33; W -0.33 -2.80 0.20; W -2.68 -1.03 -0.03; N -1.70 -1.95 1.50; W 2.24 0.81 1.82; N 0.48 1.39 2.72; N 2.97 -0.71 0.50; W -1.55 1.21 2.69; W 0.50 3.12 1.50"}, "moving_most_across_the_top": "the guest", "at_the_end": {"neighbours": {"N": {"count": 2, "shortest_Å": 2.04, "mean_Å": 2.05}, "W": {"count": 8, "shortest_Å": 2.45, "mean_Å": 2.85}}, "charge_e": -0.41, "volume_Å³": 18.2, "moment_μB": 0.0}, "jump_Å": 2.35, "neighbours_left_behind": 5, "other_atoms_that_moved_over_1_Å": [], "band": [[0.0, 0.0], [0.1, 0.1], [0.2, 0.36], [0.4, 0.85], [0.9, 1.15], [1.4, 1.5], [1.8, 1.56], [2.1, 1.41], [2.4, 1.51]], "band's_warnings": ["neb_end_point"], "other_bands'_tops_eV": ["1.78 (unfinished)", "2.46 (unfinished)", "3.18 (unfinished)", "5.72 (unfinished)"], "moved_with_spin": false, "rise_in_the_cell's_pressure_from_start_to_top_GPa": -0.4}, "notes_on_the_results": {"doubts": ["The end lies under 0.05 eV below the top, on the band or in the single points, so the guest may fall straight back."]}}, {"cell": 2, "doubts": ["Some of these results are doubtful; see the notes after them."], "solution_energy_eV": {"PBEsol": -0.61, "RPBE": -0.32}, "barrier_eV": {"r²SCAN": 2.17, "PBEsol": 2.06, "RPBE": 1.89}, "top_over_the_element_eV": {"r²SCAN": 1.66, "PBEsol": 1.45, "RPBE": 1.57}, "end_over_start_eV": {"r²SCAN": 0.93, "PBEsol": 1.02, "RPBE": 0.77}, "log10_of_the_hop's_rate_per_s": {"100 °C": {"r²SCAN": -16.4, "PBEsol": -14.9, "RPBE": -12.6, "spread": 3.8}, "400 °C": {"r²SCAN": -3.1, "PBEsol": -2.2, "RPBE": -1.0, "spread": 2.1}}, "host_settled_by_eV": {"r²SCAN": 0.86}, "in_r²SCAN": {"start's_distance_from_the_void_Å": 0.4, "at_the_start": {"neighbours": {"N": {"count": 1, "shortest_Å": 2.39, "mean_Å": 2.39}, "W": {"count": 8, "shortest_Å": 2.48, "mean_Å": 2.69}}, "charge_e": -1.08, "volume_Å³": 18.7, "moment_μB": 0.0}, "host_atoms_displaced_over_1_Å_at_the_start": {"N": 3}, "rise_in_the_cell's_pressure_on_insertion_GPa": 1.79, "estimated_change_at_a_relaxed_volume_eV": {"solution_energy": -0.06, "barrier": -0.1}, "at_the_top": {"neighbours": {"N": {"count": 1, "shortest_Å": 2.08, "mean_Å": 2.08}, "W": {"count": 8, "shortest_Å": 2.41, "mean_Å": 2.86}}, "charge_e": -0.87, "volume_Å³": 19.7, "moment_μB": 0.0, "atoms_near": "N -0.25 2.06 0.14; W 0.94 0.01 2.22; W -2.40 0.33 0.30; W -0.22 -0.87 -2.47; W 1.95 -1.87 -0.49; W 2.60 0.96 -0.02; N -2.40 -0.30 -1.85; N 2.73 -0.82 1.07; W 0.74 2.84 -1.45; W -2.10 -2.23 -1.17; W -0.03 -3.27 0.65; N -0.60 0.81 3.30; N 1.47 -2.02 -2.48; N -2.86 1.97 -0.94"}, "moving_most_across_the_top": "the guest", "at_the_end": {"neighbours": {"N": {"count": 1, "shortest_Å": 1.98, "mean_Å": 1.98}, "W": {"count": 12, "shortest_Å": 2.48, "mean_Å": 2.97}}, "charge_e": -0.87, "volume_Å³": 17.8, "moment_μB": 0.0}, "jump_Å": 2.94, "neighbours_left_behind": 5, "other_atoms_that_moved_over_1_Å": ["W 1.1", "N 1.1"], "band": [[0.0, 0.0], [0.1, 0.39], [0.3, 0.82], [0.8, 1.15], [0.9, 1.53], [1.6, 2.07], [2.2, 1.68], [2.5, 1.27], [2.7, 1.05], [2.9, 1.2], [2.9, 0.84]], "other_bands'_tops_eV": ["3.04", "2.54 (unfinished)", "2.75 (unfinished)", "3.08 (unfinished)", "3.17 (unfinished)", "3.67 (unfinished)"], "moved_with_spin": false, "rise_in_the_cell's_pressure_from_start_to_top_GPa": 1.23}, "notes_on_the_results": {"doubts": ["The host settled by 0.9 eV around this guest, so its cell is no longer quite the one that other guests met."]}}, {"cell": 3, "solution_energy_eV": {"r²SCAN": 1.37, "PBEsol": 1.21, "RPBE": 1.46}, "barrier_eV": {"r²SCAN": 1.05, "PBEsol": 0.96, "RPBE": 1.06}, "top_over_the_element_eV": {"r²SCAN": 2.42, "PBEsol": 2.16, "RPBE": 2.53}, "end_over_start_eV": {"r²SCAN": 0.48, "PBEsol": 0.49, "RPBE": 0.47}, "log10_of_the_hop's_rate_per_s": {"100 °C": {"r²SCAN": -1.3, "PBEsol": 0.0, "RPBE": -1.5, "spread": 1.5}, "400 °C": {"r²SCAN": 5.3, "PBEsol": 6.0, "RPBE": 5.2, "spread": 0.8}}, "in_r²SCAN": {"start's_distance_from_the_void_Å": 1.1, "at_the_start": {"neighbours": {"N": {"count": 2, "shortest_Å": 1.99, "mean_Å": 1.99}, "W": {"count": 7, "shortest_Å": 2.48, "mean_Å": 2.78}}, "charge_e": -0.23, "volume_Å³": 17.1, "moment_μB": 0.0}, "host_atoms_displaced_over_1_Å_at_the_start": {"N": 1}, "rise_in_the_cell's_pressure_on_insertion_GPa": 2.4, "estimated_change_at_a_relaxed_volume_eV": {"solution_energy": -0.1, "barrier": 0.07}, "at_the_top": {"neighbours": {"N": {"count": 1, "shortest_Å": 2.06, "mean_Å": 2.06}, "W": {"count": 10, "shortest_Å": 2.41, "mean_Å": 2.95}}, "charge_e": -0.8, "volume_Å³": 20.5, "moment_μB": 0.0}, "moving_most_across_the_top": "W, 2.9 Å from the guest", "at_the_end": {"neighbours": {"N": {"count": 2, "shortest_Å": 2.1, "mean_Å": 2.13}, "W": {"count": 8, "shortest_Å": 2.41, "mean_Å": 2.84}}, "charge_e": -0.64, "volume_Å³": 19.2, "moment_μB": 0.0}, "jump_Å": 2.12, "neighbours_left_behind": 4, "other_atoms_that_moved_over_1_Å": ["W 2.1"], "band": [[0.0, 0.0], [0.0, 0.2], [0.9, 0.74], [1.6, 0.43], [1.6, 0.4], [1.5, 0.74], [1.6, 1.14], [1.7, 1.05], [1.9, 0.89], [2.2, 0.78], [2.1, 0.69]], "other_bands'_tops_eV": ["1.59", "1.77 (unfinished)", "2.29 (unfinished)", "2.45 (unfinished)", "2.49 (unfinished)"], "moved_with_spin": false, "rise_in_the_cell's_pressure_from_start_to_top_GPa": -1.12}}, {"cell": 3, "barrier_eV": {"r²SCAN": 3.16, "PBEsol": 3.27, "RPBE": 2.93}, "end_over_start_eV": {"r²SCAN": 2.85, "PBEsol": 2.92, "RPBE": 2.64}, "log10_of_the_hop's_rate_per_s": {"100 °C": {"r²SCAN": -29.8, "PBEsol": -31.3, "RPBE": -26.7, "spread": 4.6}, "400 °C": {"r²SCAN": -10.5, "PBEsol": -11.3, "RPBE": -8.8, "spread": 2.5}}, "in_r²SCAN": {"start's_distance_from_the_void_Å": 0.9, "at_the_start": {"neighbours": {"W": {"count": 9, "shortest_Å": 2.53, "mean_Å": 2.84}}, "charge_e": -1.15, "volume_Å³": 20.7, "moment_μB": 0.0}, "host_atoms_displaced_over_1_Å_at_the_start": {"N": 6, "W": 5}, "rise_in_the_cell's_pressure_on_insertion_GPa": 1.18, "estimated_change_at_a_relaxed_volume_eV": {"solution_energy": -0.03, "barrier": -0.17}, "at_the_top": {"neighbours": {"N": {"count": 1, "shortest_Å": 2.33, "mean_Å": 2.33}, "W": {"count": 8, "shortest_Å": 2.42, "mean_Å": 2.77}}, "charge_e": -1.02, "volume_Å³": 20.6, "moment_μB": 0.0}, "moving_most_across_the_top": "the guest", "at_the_end": {"neighbours": {"N": {"count": 1, "shortest_Å": 2.14, "mean_Å": 2.14}, "W": {"count": 9, "shortest_Å": 2.45, "mean_Å": 2.74}}, "charge_e": -1.14, "volume_Å³": 19.6, "moment_μB": 0.0}, "jump_Å": 3.62, "neighbours_left_behind": 7, "other_atoms_that_moved_over_1_Å": ["W 1.7"], "band": [[0.0, 0.0], [0.4, 0.33], [1.0, 0.82], [1.3, 0.89], [1.6, 1.13], [2.0, 1.74], [2.4, 2.59], [2.8, 3.07], [3.2, 2.69], [3.6, 2.66]], "other_bands'_tops_eV": ["4.54", "4.60", "3.57 (unfinished)", "5.37 (unfinished)", "6.38 (unfinished)"], "moved_with_spin": false, "rise_in_the_cell's_pressure_from_start_to_top_GPa": 2.24}}], "run_times": ["a search for paths on the learned potential PET-MAD-S 1.6 (109 atoms): 8,451 s on 16 vCPUs (AMD EPYC).", "r²SCAN relaxations and elastic bands in our DFT code, for a guest in a void, 13 runs (109 atoms): 54 to 206 s each on one H200.", "searches for saddles and their ends with a learned potential, and not DFT, 9 runs (109 atoms): 20 to 145 s each on one shared H100.", "searches for lower electronic states, and single points in r²SCAN, PBEsol and RPBE, in our DFT code, 7 runs (108 to 109 atoms): 33 to 105 s each on one H200.", "r²SCAN relaxations and elastic bands in our DFT code, for a guest in a void, 9 runs (109 atoms): 27 to 95 s each on one H100.", "a search for paths on the learned potential PET-MAD-S 1.6, 4 runs (109 atoms): 1,407 to 3,652 s each on 4 vCPUs (AMD EPYC).", "searches for lower electronic states, and single points in r²SCAN, PBEsol and RPBE, in our DFT code, 4 runs (108 to 109 atoms): 32 to 104 s each on one H100.", "r²SCAN relaxation of an element's crystal in our DFT code (1 atoms): 9 s on 8 vCPUs (AMD EPYC).", "PBEsol relaxation of an element's crystal in our DFT code (1 atoms): 7 s on 8 vCPUs (AMD EPYC).", "RPBE relaxation of an element's crystal in our DFT code (1 atoms): 7 s on 8 vCPUs (AMD EPYC)."]}